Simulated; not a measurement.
{"formula": "Ba2ZnN2", "space_group": "I4/mmm", "property": "point defect", "of": {"defect": "Zn on N's site"}, "method": {"name": "DD-RSH-CAM supercell at one k-point, with the atoms held where r²SCAN left them after a search in PBEsol, and corrected for its size", "program": "VASP 6.6.1, with our DFT code for the band gap and the permittivities, and pydefect 0.10.1 for the correction"}, "notes": ["Charges from +3 to −3 were calculated, in a supercell of 60 atoms whose images lie 11.8 Å apart. There, at one mean-value k-point, away from Γ, VASP relaxed 21 defect structures with PBEsol, and then, with r²SCAN, the best at each charge that the defect held. A relaxation stops, often at its first step in the second functional, once it is predicted to gain under 4 meV more in the first or 8 meV in the second, and that gain is counted. One that runs out of steps may have up to 50 meV left. The size correction (after Kumagai and Oba) uses a static permittivity of 23 to 32 by axis."], "caution": "Some of these results are doubtful; see the notes after them.", "values": {"host_band_gap_eV": 1.66, "stable_charges": null, "transition_levels": [{"charges": "+3/+2", "above_valence_band_eV": 0.77, "below_conduction_band_eV": 0.89}, {"charges": "+2/+1", "above_valence_band_eV": 1.07, "below_conduction_band_eV": 0.6}]}, "structure": {"cell": {"a": 4.175, "c": 12.904}, "sites": [["Ba", "4e", 0, 0, 0.3444], ["Zn", "2a", 0, 0, 0], ["N", "4e", 0, 0, 0.1409]], "relaxed_in": "r²SCAN", "starting_structure": "a measured one from the Crystallography Open Database"}, "ground_state": {"method": "r²SCAN", "program": "our DFT code", "energy_above_hull_meV_per_atom": 0, "magnetic_order": "none"}, "notes_on_the_results": {"notes": ["VASP then ran DD-RSH-CAM on seven of the defect's structures and on the perfect cell, with the atoms held. Those are the states that were stable in r²SCAN or might become so, and the hybrid hasn't tested any other charge. The valence-band top is the perfect cell's highest level, moved by r²SCAN's step from its k-point to the true top, and the gap of 1.7 eV is DD-RSH-CAM's by our DFT code. DD-RSH-CAM's share of exact exchange falls from 100% at short range to 16% at long range, which is the inverse of the crystal's electronic permittivity, and is half way between at 0.4 Å.", "A charge of −1 isn't counted, since its last carriers may belong to the host, and stay near the defect only in so small a cell. But it may be a real state of the defect.", "As the Fermi level rises through the gap, the defect's charge seems to go from +3 to +2, then +1, then −1. (+3/+2) lies 0.77 eV above the valence-band top and 0.89 eV below the conduction-band bottom. (+2/+1) lies 1.07 eV above the valence-band top and 0.60 eV below the conduction-band bottom. (+1/−1) isn't settled, and came out 1.53 eV above the valence-band top and 0.13 eV below the conduction-band bottom. It takes more than one electron at once, but there the charge 0 lies 0.09 eV higher, so near that a negative U isn't shown.", "Counting from the valence-band top, the study from r²SCAN's energies, in HSE06's gap of 1.3 eV, has (+3/+2) at 0.62 eV; (+2/+1) at 0.86 eV; (+1/0) at 1.19 eV. That puts (+3/+2) 0.66 eV, (+2/+1) 0.41 eV and (+1/0) 0.08 eV below HSE06's conduction-band bottom. Not all of that study's levels are settled.", "At a charge of −1, with two unpaired electrons and 33% of the atoms' spin on two Zn and two Ba, it has 1 Zn at 2.25 Å and 5 Ba at 3.05 to 3.15 Å, where N had 1 Zn at 1.82 Å and 5 Ba at 2.63 to 2.96 Å. At a charge of +1, it has 1 N at 1.96 Å and 1 Zn at 2.36 Å, where N had 1 Zn at 1.82 Å and 1 Ba at 2.63 Å (of which 1 Ba is now 4.20 Å away and 1 Zn is now 2.40 Å away), and lies 2.5 Å off the site. At a charge of +2, with one unpaired electron and 63% of the atoms' spin on two N and two Zn, it has 1 N at 1.90 Å, where N had 1 Zn at 1.82 Å and 1 Ba at 2.63 Å (of which 1 Ba is now 4.01 Å away and 1 Zn is now 2.33 Å away), and lies 2.3 Å off the site. At a charge of +3, it has 1 N at 1.85 Å, where N had 1 Zn at 1.82 Å and 1 Ba at 2.63 Å (of which 1 Ba is now 3.68 Å away and 1 Zn is now 2.27 Å away), and lies 2.0 Å off the site, and 2 Ba atoms have moved 0.7 Å away from the defect's site.", "Not every starting structure settled in the search for a distortion that traps an electron at a charge of +1, so a lower state at a charge of 0 may have been missed.", "No charge more positive than +3 was calculated, though it may reach one, so a level may be missing. Each charge's spin was chosen at a k-point that splits degenerate levels, and in PBEsol unless another came close there, so a higher one may be the true one. At a charge of +1, +2 and +3 it has moved so far that it is really an interstitial beside a vacancy. Only the nearest neighbours are listed, so longer bonds may be left out.", "The remaining notes are on the crystal's structure and ground state.", "At its size, the gap in r²SCAN is typically 20 to 40% too narrow, by our tests, and can be under half the real one."], "on_the_method": {"known_error": "This sort of defect wasn't checked systematically, but donors' levels deeper than 0.1 eV were 0.4 eV from measured ones on average, and anion vacancies' 0.2 eV."}}, "run_times": {"this_property": ["Our DFT code, r²SCAN DFPT permittivity and Born charges with their ground state (5 atoms, 400 k-points, further k-points of its own for the field's response): 16 s on 16 vCPUs (AMD EPYC).", "Our DFT code, RPA@r²SCAN dielectric matrix at one q-point with its ground state (5 atoms, 9 k-points, 1,010 empty bands, 150 eV screening cutoff): 12 s on 16 vCPUs (AMD EPYC).", "Our DFT code, DD-RSH-CAM single point (5 atoms, 147 k-points): 23 s on 16 vCPUs (AMD EPYC).", "Our DFT code, DD-RSH-CAM's screened stand-in single point with band energies (5 atoms, 147 k-points, bands at 1 k-point): 32 s on 16 vCPUs (AMD EPYC).", "Our DFT code, r²SCAN single point (5 atoms, 100 k-points): 3 s on 4 vCPUs (Intel Xeon 6975P-C).", "Our DFT code, HSE06 single point with band energies (5 atoms, 147 k-points, bands at 1 k-point): 31 s on 16 vCPUs (AMD EPYC).", "Our DFT code, r²SCAN single point with band energies (5 atoms, 147 k-points, bands at 4 k-points): 6 s on 4 vCPUs (AMD EPYC).", "Our DFT code, r²SCAN DFPT Γ-point phonons, permittivity and Born charges with their ground state (5 atoms, 400 k-points, further k-points of its own for the field's response): 21 s on 16 vCPUs (AMD EPYC).", "pydefect, finite-size charge corrections, 30 runs: 2 to 4 s each on 4 vCPUs (AMD EPYC), summing to 78 s.", "Its runs, timed or not, include those on the perfect crystal, and the semilocal search for the defect's structures."]}}